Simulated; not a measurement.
{"formula": "CsAlF4", "space_group": "P-62m", "property": "band gap under pressure", "method": {"name": "r²SCAN, from cells of slightly less and more volume with the shape and atoms relaxed, at 0 K", "program": "dft", "known_error": "In our tests of r²SCAN on nine mostly stiff crystals without moments, the gap's dE/d ln V was on average 1.0 eV from the measured one and its dE/dP 7 meV per GPa, though a soft crystal's error per GPa can be many times that."}, "notes": ["The remaining notes are on the crystal's structure and ground state.", "The gap of a halide in r²SCAN is typically 25 to 35% too narrow, by our tests."], "structure": {"cell": {"a": 9.467, "c": 3.717}, "sites": [["Cs", "3f", 0.4305, 0, 0], ["Al", "3g", 0.7828, 0, 0.5], ["F", "3f", 0.7908, 0, 0], ["F", "3g", 0.1546, 0, 0.5], ["F", "6k", 0.1572, 0.7357, 0.5]], "relaxed_in": "r²SCAN", "starting_structure": "a measured one from the Crystallography Open Database"}, "values": {"gap_slope_with_pressure_meV_per_GPa": 132, "gap_slope_with_log_volume_eV": -4.8, "least_direct_gap_slope_with_log_volume_eV": -4.99, "hydrostatic_bulk_modulus_GPa": 36.2}, "ground_state": {"method": "r²SCAN", "program": "dft", "energy_above_hull_meV_per_atom": 0, "band_gap_eV": 8.07, "magnetic_order": "none"}, "notes_on_the_results": {"notes": ["With 2% less and more volume (steps of 0.02 in ln V), and the shape and atoms relaxed, the pressure changes by +0.76 and −0.69 GPa, which is a bulk modulus of 36.2 GPa. Each 1% of volume changes a by 0.43% and c by 0.13%.", "The r²SCAN gap changes by +93 meV when squeezed and by −99 meV when stretched, so dE/d ln V is −4.80 eV and dE/dP is 132.4 meV per GPa.", "The least direct gap changes by +97 meV when squeezed and by −103 meV when stretched, so its dE/d ln V is −4.99 eV and its dE/dP is 137.8 meV per GPa."]}, "run_times": {"this_property": ["r²SCAN relaxation in a fixed cell, 5 runs (18 atoms, 160 k-points): from 13 s (3 steps) to 22 s (5 steps) on 16 vCPUs (AMD EPYC), summing to 83 s.", "r²SCAN single point with band energies, 3 runs (18 atoms, 54 k-points): from 17 s (bands at 29 k-points) to 26 s (bands at 28 k-points) on 4 vCPUs (AMD EPYC), summing to 63 s.", "Together these used 26 vCPU-minutes."]}}